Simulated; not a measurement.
{"formula": "PdRuTe4", "space_group": "P2_1/c", "property": "Bader charges", "method": {"name": "r²SCAN, with Bader's analysis of the density", "program": "our DFT code", "known_error": "In our tests on over 100 crystals, our DFT code's and VASP's mean charges of an element differed by 0.01 e in the median, and by about 0.3 e at most, in perchlorates, where our DFT code's match a calculation with all the electrons."}, "notes": ["A Bader charge is not an oxidation state: in a salt it's usually smaller, and in an alloy it also counts how the atoms share the space.", "Our own script averages the atoms' charges, and gives any maximum of the density on a bond between two like atoms of a non-metal or metalloid to those atoms.", "Electrons between the atoms, as in an electride, count as an atom's unless the density has a maximum there.", "The values leave out spin–orbit coupling."], "values": {"mean_charges_e": {"Pd": -0.12, "Ru": -0.06, "Te": 0.04}, "mean_basin_volumes_Å3": {"Pd": 18.8, "Ru": 17.8, "Te": 26.2}}, "structure": {"cell": {"a": 6.566, "b": 6.585, "c": 6.545, "beta": 90.88}, "sites": [["Pd", "2a", 0, 0, 0], ["Ru", "2d", 0.5, 0, 0.5], ["Te", "4e", 0.1353, 0.1236, 0.3807], ["Te", "4e", 0.3833, 0.6322, 0.3659]], "relaxed_in": "r²SCAN", "starting_structure": "a calculated one from the Alexandria database"}, "ground_state": {"method": "r²SCAN", "program": "our DFT code", "energy_above_hull_meV_per_atom": 54, "magnetic_order": "none"}, "run_times": {"this_property": ["Our DFT code, r²SCAN single point with Bader charges (12 atoms, 320 k-points): 43 s on 16 vCPUs (Intel Xeon)."]}}